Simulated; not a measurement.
{"material": "amorphous Zn₃₄Al₂₆Sn₂₃In₁₇ oxide", "family": "amorphous oxide semiconductors", "design": {"base": "Zn", "second": "Sn", "second_percent": 23, "third": "In", "third_percent": 17, "fourth": "Al", "fourth_percent": 26}, "nominal_atomic_percent": {"Al": 10.63, "In": 6.95, "O": 59.1, "Sn": 9.41, "Zn": 13.91}, "method": "One cell of this glass, which learned potentials quenched from the melt and DFT then relaxed. One cell's values scatter about the glass's. Springs kept the hot anions from pairing. So fast a quench leaves more disorder than a real glass has, and the composition may really crystallise or unmix. VASP then calculated the cells in r²SCAN+rVV10 at one k-point, without spin. A cell counts as relaxed if no force is over 0.15 eV/Å. A learned potential proposes how the ions follow a strain or a field, and directions in which it slides are pinned. That can leave one cell's modulus a fifth too high. The moduli are Voigt's averages, an upper bound. Neighbours are counted within 1.32 times the cation's usual distance to its three nearest anions, and their means are over the cations. The mean bond length averages each kind of bond's median. The formation energy is from the elements' crystals and molecules, whose runs had their own cutoff and k-meshes, with no correction. The electrons' responses are plain r²SCAN's. ε∞ is from our DFT code, by perturbation theory on a 3×3×3 mesh, with the cells as VASP had relaxed them. The ions' part of κ is VASP's, with Born charges from a finite field at one k-point. The spectrum is VASP's, of independent electrons on a 3×3×3 mesh, with the empty bands raised by HSE06's shift. Tauc's line is fitted where α is 30,000 to 200,000 per cm, and no gap is given where it ends well below the cells' lowest transitions. The index is at 633 nm, from our DFT code's ε∞, with that spectrum's dispersion.", "check_against_measurements": {"summary": "Against measurements on dense films and bulk glasses of oxides and oxynitrides, this method's mean error, and its root-mean-square error in a change, were: density 1% low and 5% (45 cases); Young's modulus 18% low and 21% (29 cases); index 1% high and 3% (34 cases); dielectric constant κ 3% low and 37% (76 cases); Tauc gap 13% low and 23% (31 cases, and 1 with no value). Over amorphous materials of all sorts, they were 1% high and 2% for 50 bond lengths, and 1% high and 13% for 53 coordination numbers. No formation energy or thermal conductivity was compared. Those cases had ε∞ from VASP's finite field at one k-point, so the index and κ with our DFT code's ε∞ haven't been compared with measurements.", "properties": {"density": {"bar": "met", "least_change_taken_as_resolved": "12%"}, "Young's modulus": {"bar": "missed, with an error in a change of 21% (23% among films), against a bar of 11% and 64% for predicting no change", "least_change_taken_as_resolved": "26%"}, "refractive index": {"bar": "missed, with an error in a change of 4.1% among films, against a bar of 3.5% and 19% for predicting no change", "least_change_taken_as_resolved": "7%"}, "dielectric constant κ": {"bar": "missed, with an error in a change of 37% (45% among films), against a bar of 15% and 90% for predicting no change", "least_change_taken_as_resolved": "57%"}, "mean bond length": {"bar": "missed, with an error in a change of 2.7% among films, against a bar of 2% and 22% for predicting no change", "least_change_taken_as_resolved": "4%"}, "mean coordination number": {"bar": "missed, with an error in a change of 13% (15% among films), against a bar of 10% and 69% for predicting no change", "least_change_taken_as_resolved": "17%"}}}, "atoms_in_the_cell": {"Al": 11, "In": 7, "O": 61, "Sn": 10, "Zn": 14}, "density_g_per_cm3": 5.481, "youngs_modulus_gpa": 121.578, "mean_coordination": 4.881, "mean_bond_length_angstrom": 1.993, "formation_energy_ev_per_atom": -2.096, "static_dielectric_constant": 11.765, "refractive_index": 1.992, "bulk_modulus_gpa": 114.174, "shear_modulus_gpa": 45.964, "electronic_dielectric_constant": 3.806, "hse06_gap_between_levels_at_gamma_ev": 2.32, "failures": [], "structure_from_the_learned_potential": {"cubic_cell_side_angstrom": 10.831, "positions_angstrom": {"Al": [[8.068, 8.343, 1.836], [3.97, 8.537, 5.183], [10.07, 6.051, 3.049], [1.836, 0.894, 0.741], [8.325, 3.267, 10.275], [4.114, 4.376, 2.301], [9.053, 5.477, 5.931], [4.847, 3.531, 7.356], [6.079, 1.421, 5.129], [7.136, 9.186, 4.896], [3.648, 6.511, 7.834]], "In": [[2.95, 1.198, 6.291], [1.516, 6.393, 5.081], [10.403, 1.232, 5.621], [10.707, 1.022, 8.814], [0.073, 8.873, 10.658], [7.462, 5.458, 1.536], [1.343, 3.955, 7.379]], "O": [[0.991, 4.395, 5.195], [6.704, 10.71, 5.698], [9.147, 10.109, 9.109], [7.316, 5.808, 5.62], [6.945, 2.275, 3.84], [5.772, 8.069, 5.192], [6.562, 0.984, 10.345], [1.76, 5.75, 0.149], [1.136, 2.45, 1.345], [9.82, 6.512, 4.778], [3.182, 3.167, 6.858], [8.394, 8.808, 6.129], [9.578, 4.55, 10.555], [3.475, 10.794, 7.936], [3.735, 8.087, 7.021], [7.273, 9.034, 0.337], [4.863, 2.445, 8.764], [3.715, 6.109, 1.99], [5.546, 4.869, 3.331], [3.547, 6.786, 4.796], [1.552, 1.552, 4.747], [10.515, 10.193, 4.395], [7.381, 3.426, 0.924], [6.552, 7.25, 2.188], [2.392, 0.187, 2.271], [1.534, 3.313, 9.509], [8.248, 0.962, 1.793], [4.41, 1.152, 4.887], [3.338, 1.086, 10.647], [10.002, 7.282, 9.636], [0.782, 7.974, 6.359], [9.495, 9.546, 1.223], [10.127, 2.081, 3.678], [7.012, 6.274, 10.5], [2.711, 9.799, 5.352], [4.231, 6.992, 9.516], [9.738, 5.713, 7.521], [7.775, 4.043, 8.778], [0.779, 7.062, 3.253], [0.685, 0.123, 10.492], [4.333, 3.933, 0.619], [7.187, 7.373, 8.248], [5.119, 0.763, 2.169], [4.873, 5.328, 7.404], [3.017, 3.379, 3.174], [7.932, 9.229, 3.376], [1.854, 8.61, 0.887], [6.064, 2.95, 6.184], [0.17, 4.634, 2.339], [8.768, 1.017, 7.004], [0.875, 0.165, 7.128], [4.209, 8.812, 3.316], [2.015, 5.896, 7.639], [9.106, 6.885, 1.832], [6.173, 9.824, 8.513], [10.648, 2.606, 7.382], [8.798, 3.745, 5.675], [8.447, 4.658, 3.196], [9.189, 1.779, 10.075], [1.526, 8.542, 8.963], [4.623, 9.44, 10.601]], "Sn": [[7.871, 10.148, 7.499], [1.021, 3.153, 3.508], [7.027, 4.094, 4.648], [0.629, 4.146, 0.327], [8.54, 5.995, 9.159], [4.841, 0.431, 9.414], [8.295, 0.018, 0.015], [6.109, 8.1, 9.838], [4.99, 6.961, 3.32], [2.072, 9.357, 7.252]], "Zn": [[6.309, 1.851, 1.337], [10.091, 8.457, 5.187], [2.987, 8.485, 10.223], [8.614, 2.698, 2.656], [6.157, 6.764, 6.732], [0.394, 6.992, 8.137], [8.584, 2.963, 7.403], [1.878, 6.931, 1.76], [3.715, 5.628, 10.781], [9.337, 10.661, 2.93], [3.417, 2.93, 10.03], [1.543, 10.425, 3.857], [4.203, 9.983, 1.768], [3.709, 1.528, 3.145]]}}, "structure_relaxed_by_dft": {"cubic_cell_side_angstrom": 10.818, "positions_angstrom": {"Al": [[8.067, 8.34, 1.831], [3.967, 8.526, 5.182], [10.056, 6.043, 3.047], [1.831, 0.89, 0.749], [8.29, 3.261, 10.263], [4.116, 4.375, 2.293], [9.056, 5.454, 5.926], [4.85, 3.533, 7.351], [6.073, 1.419, 5.119], [7.133, 9.175, 4.89], [3.643, 6.5, 7.823]], "In": [[2.944, 1.211, 6.296], [1.514, 6.395, 5.082], [10.38, 1.242, 5.617], [10.733, 1.063, 8.822], [0.074, 8.86, 10.646], [7.444, 5.454, 1.536], [1.325, 3.956, 7.357]], "O": [[0.979, 4.395, 5.183], [6.688, 10.692, 5.687], [9.158, 10.1, 9.084], [7.319, 5.793, 5.618], [6.935, 2.268, 3.82], [5.77, 8.056, 5.177], [6.565, 0.978, 10.331], [1.759, 5.732, 0.139], [1.138, 2.451, 1.347], [9.812, 6.5, 4.778], [3.179, 3.183, 6.857], [8.381, 8.789, 6.128], [9.548, 4.542, 10.545], [3.482, 10.776, 7.928], [3.73, 8.074, 7.013], [7.295, 9.016, 0.317], [4.855, 2.425, 8.743], [3.72, 6.11, 1.977], [5.548, 4.865, 3.32], [3.547, 6.768, 4.794], [1.546, 1.561, 4.753], [10.496, 10.189, 4.407], [7.361, 3.42, 0.931], [6.536, 7.255, 2.169], [2.377, 0.192, 2.281], [1.503, 3.28, 9.489], [8.245, 0.961, 1.781], [4.4, 1.162, 4.888], [3.329, 1.07, 10.633], [9.985, 7.266, 9.634], [0.781, 7.974, 6.358], [9.496, 9.538, 1.229], [10.116, 2.07, 3.654], [6.988, 6.259, 10.486], [2.712, 9.787, 5.349], [4.228, 6.986, 9.499], [9.739, 5.681, 7.519], [7.743, 4.042, 8.769], [0.78, 7.055, 3.25], [0.673, 0.125, 10.495], [4.317, 3.921, 0.611], [7.195, 7.378, 8.241], [5.109, 0.736, 2.172], [4.877, 5.327, 7.399], [3.017, 3.385, 3.172], [7.927, 9.222, 3.369], [1.861, 8.61, 0.892], [6.063, 2.948, 6.175], [0.169, 4.631, 2.335], [8.731, 1.023, 6.975], [0.88, 0.179, 7.134], [4.191, 8.798, 3.317], [2.01, 5.889, 7.625], [9.096, 6.882, 1.828], [6.167, 9.815, 8.501], [10.622, 2.607, 7.367], [8.794, 3.725, 5.66], [8.442, 4.662, 3.191], [9.177, 1.786, 10.056], [1.522, 8.534, 8.961], [4.631, 9.421, 10.598]], "Sn": [[7.864, 10.137, 7.492], [1.021, 3.149, 3.503], [7.025, 4.086, 4.637], [0.614, 4.139, 0.323], [8.525, 5.986, 9.147], [4.84, 0.422, 9.408], [8.303, 0.018, 0.003], [6.105, 8.087, 9.827], [4.988, 6.957, 3.321], [2.068, 9.357, 7.251]], "Zn": [[6.318, 1.82, 1.362], [10.076, 8.446, 5.176], [2.991, 8.484, 10.208], [8.618, 2.705, 2.631], [6.163, 6.766, 6.723], [0.392, 6.988, 8.134], [8.549, 2.953, 7.398], [1.874, 6.922, 1.753], [3.719, 5.627, 10.763], [9.341, 10.662, 2.929], [3.401, 2.918, 10.013], [1.54, 10.408, 3.869], [4.162, 9.954, 1.769], [3.698, 1.523, 3.143]]}}, "run_times": ["r²SCAN response to a field in our DFT code, 4 runs (100 to 103 atoms): 25 to 42 s each on one H100."]}